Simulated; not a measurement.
{"formula": "LiGaO2", "space_group": "Pna2_1", "property": "the electronic and static permittivities, Born charges and optical vibrations at Γ", "method": {"name": "the dielectric response, starting from the crystal as relaxed in HSE06", "program": "our DFT code", "run_in": "HSE06", "by_quantity": ["birefringence: HSE06, of the electrons alone, at long wavelengths; in size", "refractive index: HSE06, of the electrons alone, at long wavelengths"], "in_general": "Perturbation theory gives the electronic permittivity and, except in most magnets, the Born charges. Where it can't take the ground state's functional, another stands in. Harmonic vibrations give the ions' part. Against measurements, r²SCAN's electronic permittivity was typically 5% off (HSE06's 2%), at worst 31% high or 66% low, and the top frequency 3%. Across 120 crystals, r²SCAN's static permittivity was typically 4% off below 20, and 21% above. Our DFT code gives the electrons' response and force constants. A repeat uses VASP. Our own scripts take slopes where runs give only forces or Berry phases, impose symmetry and sum rules, find the modes, and apply Gonze and Lee's formulas.", "caveats": ["Our DFT code calculated the response to a field and the vibrations at Γ by perturbation theory in HSE06, for the relaxed crystal. The force constants come from a coarser k-mesh than usual, and are corrected by the change that r²SCAN shows between the two. The field's k-mesh was a little too coarse. So the response is corrected by two thirds of the change that r²SCAN shows from that mesh to a converged one, since HSE06's electronic permittivity changed by about that share in our tests."]}, "values": {"electronic_permittivity": 2.98, "static_permittivity": 6.7, "refractive_index": 1.726, "birefringence": 0.029, "lowest_optical_vibration_at_Γ_in_cm⁻¹": 130, "highest_vibration_at_Γ_without_the_longitudinal_shift_in_cm⁻¹": 725, "highest_vibration_at_Γ_with_the_longitudinal_shift_in_cm⁻¹": 786}, "structure": {"cell": {"a": 5.406, "b": 6.359, "c": 5.017}, "sites": [["Li", "4a", 0.0823, 0.1244, 0], ["Ga", "4a", 0.0825, 0.6261, -0.0041], ["O", "4a", 0.0694, 0.6127, 0.6269], ["O", "4a", 0.0921, 0.1382, 0.6045]], "relaxed_in": "HSE06", "starting_structure": "a measured one from the Crystallography Open Database"}, "notes_on_the_results": {"notes": ["Our DFT code calculated the response to a field and the vibrations at Γ by perturbation theory in HSE06, for the relaxed crystal. The force constants come from a coarser k-mesh than usual, and are corrected by the change that r²SCAN shows between the two. The field's k-mesh was a little too coarse. So the response is corrected by two thirds of the change that r²SCAN shows from that mesh to a converged one, since HSE06's electronic permittivity changed by about that share in our tests. Uncorrected, its mean is 2.97.", "Electronic permittivity ε∞, with the ions held: 3.01 along a, 2.91 along b and 3.01 along c, with a mean of 2.98. Well below the gap and above the vibrations, the mean gives a refractive index of 1.726, and the birefringence is 0.029.", "Born charges in e, as means over directions: Li +1.03, Ga +2.68, O1 −1.85 (principal values −2.42, −1.69 and −1.46), O2 −1.86 (principal values −2.41, −1.69 and −1.48). For a shift and a field along c they are +1.04, +2.74, −2.23 and −1.55.", "Static permittivity, with the ions free and the cell held: 6.65 along a, 6.15 along b and 7.18 along c, with a mean of 6.66. Of the 3.68 that the ions add to the mean, 0.52 comes from the vibration at 520 cm⁻¹ (kinetic energy 77% O and 20% Ga), 0.48 from that at 408 cm⁻¹ (72% Li and 27% O) and 0.47 from that at 394 cm⁻¹ (85% Li and 12% O). The lowest vibration that adds 0.1 or more is at 303 cm⁻¹ (74% O and 19% Ga), and adds 0.13. The polar vibrations' mean frequency, weighted by what each adds and taken over inverse squares, is 426 cm⁻¹. That leaves out those under 303 cm⁻¹, which together add only 0.08.", "Optical vibrations at Γ, without the longitudinal shift, run from 130 to 725 cm⁻¹, and number 45. The lowest one's kinetic energy is 81% Ga and 18% O, and the highest one's 99% O. With the field that a long polar wave brings, the highest frequency in any direction is 786 cm⁻¹, and that vibration's kinetic energy is 78% O and 15% Ga."]}, "run_times": {"this_calculation": ["Our DFT code, HSE06 DFPT Γ-point phonons with their ground state (16 atoms, 24 k-points): 11 min on 16 vCPUs (AMD EPYC).", "Our DFT code, r²SCAN DFPT Γ-point phonons with their ground state, 2 runs (16 atoms): 53 s (24 k-points) and 75 s (54 k-points) on 16 vCPUs (AMD EPYC).", "Our DFT code, HSE06 single point (16 atoms, 3×3×3 k-mesh): 14 s on 16 vCPUs (AMD EPYC).", "Our DFT code, HSE06 DFPT permittivity and Born charges with their ground state (16 atoms, 3×3×3 k-mesh): 6.4 min on 16 vCPUs (Intel Xeon).", "Our DFT code, r²SCAN DFPT permittivity and Born charges with their ground state (16 atoms, 3×3×3 k-mesh): 1.7 min on 4 vCPUs (AMD EPYC).", "Our DFT code, r²SCAN DFPT permittivity and Born charges with their ground state (16 atoms, 54 k-points, 96-point k-mesh for the field's response in a reduced basis): 1.7 min on 16 vCPUs (Intel Xeon).", "Together these used 5.8 vCPU-hours."]}}